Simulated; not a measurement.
{"formula": "NiAuAs2", "space_group": "P-3m1", "property": "Mössbauer parameters", "of": {"nucleus": "197Au"}, "method": {"name": "r²SCAN", "program": "dft", "known_error": "Those of linear gold(I) were 11 to 38% too small, and those of square-planar gold(III) up to 1.9 mm/s off, most of all where the measured one is near zero."}, "notes": ["Spin–orbit coupling is left out, which can move the gradients at and beside Au. In our tests it moved some heavy elements' by next to nothing, and Bi's in Bi₂Se₃ by over half."], "values": {"sites": {"Au": {"isomer_shift_mm_per_s": null, "quadrupole_splitting_mm_per_s": -1.8, "Vzz_1e21_V_per_m2": -16.9, "asymmetry": 0, "Vzz_axis": "along c (towards a neighbouring Ni)"}}}, "structure": {"cell": {"a": 3.842, "c": 5.323}, "sites": [["Ni", "1a", 0, 0, 0], ["Au", "1b", 0, 0, 0.5], ["As", "2d", "1/3", "2/3", 0.1915]], "relaxed_in": "r²SCAN", "starting_structure": "a guess, made by putting other elements into a structure that a learned potential had relaxed, and scaling its cell"}, "ground_state": {"method": "r²SCAN", "program": "dft", "energy_above_hull_meV_per_atom": 129, "magnetic_order": "none"}, "notes_on_the_results": {"notes": ["The parameters are for atoms at rest. Velocities are for the γ ray of 77.3 keV. The splitting has the sign of eQVzz, for the ground level's tabulated quadrupole moment Q of +547 mb (Stone, IAEA, INDC(NDS)-0833, 2021).", "At Au the isomer shift comes out as +1.01 mm/s.", "By Löwdin's projections in the DFT code, Au's d orbitals hold 9.62 electrons, and dxy + dx²−y² − (dxz + dyz)/2 − dz² is +0.03, with z along the axis of Vzz. These counts move charge from anions to cations, so they compare only between sites with like neighbours, and to about 0.03 electron. A positive imbalance makes Vzz more positive, but uneven p orbitals, which aren't counted, often outweigh it.", "The isomer shift is against a source in Pt, from the density at the nucleus by a straight line that is fitted to the measured shifts of 12 sites. It misses those by nearly a fifth of their range, so the shift isn't given as a value."]}, "run_times": {"this_property": ["r²SCAN single point with electric field gradients (4 atoms, 17,661 k-points): 3.2 min on 4 vCPUs (Intel Xeon).", "r²SCAN single point with electric field gradients on a coarser k-mesh as a check (4 atoms, 6,174 k-points): 71 s on 4 vCPUs (Intel Xeon).", "r²SCAN single point (4 atoms, 3,757 k-points): 27 s on 4 vCPUs (AMD EPYC).", "Together these used 19 vCPU-minutes."]}}